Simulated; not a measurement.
{"formula": "Ag5PdSe5", "space_group": "C2/m", "property": "Bader charges", "method": {"name": "r²SCAN, with Bader's analysis of the density", "program": "our DFT code", "known_error": "In our tests on over 100 crystals, our DFT code's and VASP's mean charges of an element differed by 0.01 e in the median, and by about 0.3 e at most, in perchlorates, where our DFT code's match a calculation with all the electrons."}, "notes": ["Sites are numbered by element in the order of the structure's list, and are given only where an element's atoms differ by 0.05 e or more.", "A Bader charge is not an oxidation state: in a salt it's usually smaller, and in an alloy it also counts how the atoms share the space.", "Our own script averages the atoms' charges, and gives any maximum of the density on a bond between two like atoms of a non-metal or metalloid to those atoms.", "Electrons between the atoms, as in an electride, count as an atom's unless the density has a maximum there."], "structure": {"cell": {"a": 12.256, "b": 5.292, "c": 7.588, "beta": 108.51}, "sites": [["Ag", "2a", 0, 0, 0], ["Ag", "4i", 0.3416, 0, 0.6897], ["Ag", "4i", 0.3539, 0, 0.141], ["Pd", "2c", 0, 0, 0.5], ["Se", "2d", 0, 0.5, 0.5], ["Se", "4i", 0.1429, 0, 0.3291], ["Se", "4i", 0.1602, 0, 0.8204]], "relaxed_in": "r²SCAN", "starting_structure": "a calculated one from the Alexandria database"}, "values": {"mean_charges_e": {"Ag": 0.36, "Pd": 0.31, "Se": -0.42}, "charges_of_unlike_sites_e": {"Ag1": 0.32, "Ag2": 0.37, "Ag3": 0.38}, "mean_basin_volumes_Å3": {"Ag": 20.4, "Pd": 16.0, "Se": 23.1}}, "ground_state": {"method": "r²SCAN", "program": "our DFT code", "energy_above_hull_meV_per_atom": 65, "magnetic_order": "none"}, "run_times": {"this_property": ["Our DFT code, r²SCAN single point with Bader charges (11 atoms, 432 k-points): 29 s on 16 vCPUs (Intel Xeon)."]}}